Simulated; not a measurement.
{"formula": "Ce2Ga2IBr", "space_group": "P3m1", "property": "band gap", "method": {"name": "HSE06, without phonons or spin–orbit coupling", "program": "dft", "known_error": "In our tests HSE06 gave no result for about one crystal in 500."}, "notes": ["The remaining notes are on the crystal's structure and ground state.", "r²SCAN leaves the 4f electron of trivalent Ce at the Fermi level, which can make an insulator a metal. A partly filled 4f shell has several states in r²SCAN, and a calculation can end in one that is up to 0.1 eV per atom above the lowest.", "Without a U, r²SCAN+rVV10 can turn an insulating oxide or halide with moments into a metal.", "r²SCAN+rVV10 can give a metal moments that are too large, or that the real one lacks, and can choose the wrong order."], "caution": "The crystal's structure or ground state is in some doubt; see the notes after the results.", "structure": {"cell": {"a": 4.269, "c": 11.364}, "sites": [["Ce", "1a", 0, 0, 0], ["Ce", "1a", 0, 0, 0.3734], ["Ga", "1b", "1/3", "2/3", 0.1596], ["Ga", "1c", "2/3", "1/3", 0.2155], ["I", "1b", "1/3", "2/3", 0.5589], ["Br", "1c", "2/3", "1/3", 0.8417]], "relaxed_in": "r²SCAN+rVV10", "starting_structure": "a calculated one from the Open Quantum Materials Database"}, "values": {"band_gap_eV": null}, "ground_state": {"method": "r²SCAN+rVV10", "program": "dft", "energy_above_hull_meV_per_atom": 3, "band_gap_eV": 0.0, "magnetic_order": "ferrimagnetic", "kind_of_order_is_decided_in_this_method": false}, "notes_on_the_results": {"notes": ["HSE06 gave no result. The electrons did not reach self-consistency.", "The remaining notes are on the crystal's structure and ground state.", "The magnetic order is undecided, since the states that were compared may fill their orbitals differently.", "The ground state leaves out spin–orbit coupling, which would change its few states at the Fermi level."]}, "run_times": {"this_property": ["HSE06 single point with band energies, with its SCF unconverged, 2 runs (24 atoms, 18 k-points, bands at 6 k-points, spin-polarised): 3.2 to 7.6 min each on 32 vCPUs (Intel Xeon).", "PBEsol+U single point, with its SCF unconverged, 3 runs (24 atoms, 4 k-points, spin-polarised): 8.8 to 31 min each on 16 vCPUs (Intel Xeon), summing to 51 min.", "HSE06 single point, with its SCF unconverged, 2 runs (24 atoms, 18 k-points, spin-polarised): 8.2 to 9.0 min each on 32 vCPUs (Intel Xeon).", "Together these used 29 vCPU-hours."]}}